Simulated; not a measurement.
{"formula": "BaGa2Se4", "space_group": "Cccm", "property": "surface energy and band edges", "of": {"face": "(0 1 1)", "termination": "2 Se, with BaGa2 at 1.30 Å beneath it as cut"}, "method": {"name": "r²SCAN+rVV10 on a slab, with HSE06 for the band edges that are marked so", "program": "dft", "known_error": "In our tests on ten faces, ionisation energies were on average 0.4 eV off in HSE06 and 0.8 in r²SCAN, and up to 1.1 and 1.7 too low (MgO), and seven faces' affinities 0.3 and 0.4 eV off on average, and up to 0.9 and 1.2; the surface energy is untested."}, "notes": ["The cut breaks 8.0 Ba–Se (3.36 to 3.37 Å) bonds per nm², for the two new faces together.", "The slab is bare and stoichiometric. A learned potential (PET-OMat) chose its cut and starting positions, from which r²SCAN+rVV10 relaxed it, with its middle held. A reconstruction may have been missed.", "The remaining notes are on the crystal's structure and ground state.", "The gap in r²SCAN+rVV10 is typically 20 to 30% too narrow, by our tests."], "values": {"surface_energy_J_per_m2": 0.37, "ionisation_energy_eV": 6.11, "electron_affinity_eV": 3.9, "ionisation_energy_hse06_eV": 6.41, "electron_affinity_hse06_eV": 3.6, "gap_at_face_eV": 2.21, "tensile_surface_stress_averaged_over_directions_N_per_m": 0.5, "outer_atoms_move_out_from_slab_middle_A": {"Se": 0.05}}, "structure": {"cell": {"a": 6.269, "b": 11.285, "c": 11.334}, "sites": [["Ba", "4a", 0, 0, 0.25], ["Ga", "8l", 0.0007, 0.2573, 0], ["Se", "8k", 0.25, 0.25, 0.163], ["Se", "8l", 0.2405, 0.9131, 0]], "relaxed_in": "r²SCAN+rVV10", "starting_structure": "a calculated one from the Materials Project", "slab": {"atoms": 70, "thickness_A": 20.0, "surface_cell": {"a": 6.27, "b": 15.99, "gamma": 90.0}}}, "ground_state": {"method": "r²SCAN+rVV10", "program": "dft", "energy_above_hull_meV_per_atom": 0, "magnetic_order": "none"}, "run_times": {"this_property": ["The learned potential PET-OMat, first guess at the structure, which DFT may not use (14 atoms): 8 s on 4 vCPUs (AMD EPYC).", "The learned potential PET-OMat, screening and relaxations of candidate slabs, 3 runs (at most 128 atoms): from 40 s (1 face) to 5.5 min (12 faces) on 16 vCPUs (AMD EPYC), summing to 7.4 min.", "r²SCAN+rVV10 relaxation in a fixed cell (42 atoms, 6 k-points, cell with vacuum, 4 steps): 80 s on 4 vCPUs (Intel Xeon 6975P-C).", "r²SCAN+rVV10 relaxation in a fixed cell (56 atoms, 4 k-points, cell with vacuum, 5 steps): 6 s on one H100 GPU.", "r²SCAN+rVV10 single point, 4 runs: from 24 s (14 atoms, 56 k-points) to 74 s (42 atoms, 8 k-points, cell with vacuum) on 4 vCPUs, summing to 3.5 min.", "r²SCAN+rVV10 relaxation in a fixed cell, 4 runs (cell with vacuum): from 22 s (28 atoms, 6 k-points, 5 steps) to 82 s (84 atoms, 4 k-points, 5 steps) on 16 vCPUs (AMD EPYC), summing to 4.0 min.", "r²SCAN+rVV10 single point, 6 runs: from 13 s (28 atoms, 24 k-points) to 77 s (70 atoms, 8 k-points, cell with vacuum) on 16 vCPUs (AMD EPYC), summing to 3.8 min.", "r²SCAN+rVV10 single point, 2 runs (cell with vacuum): 29 s (28 atoms, 4 k-points) and 35 s (42 atoms, 2 k-points) on 4 vCPUs (AMD EPYC).", "r²SCAN+rVV10 single point with band energies, 3 runs (cell with vacuum): from 95 s (56 atoms, 8 k-points, bands at 14 k-points) to 3.0 min (84 atoms, 4 k-points, bands at 12 k-points) on 16 vCPUs (AMD EPYC), summing to 7.1 min.", "r²SCAN+rVV10 single point with band energies, 2 runs (14 atoms, 24 k-points, bands at 1 k-point): 11 to 15 s each on 4 vCPUs (AMD EPYC).", "HSE06 single point with band energies (14 atoms, 24 k-points, bands at 2 k-points): 25 s on 16 vCPUs (AMD EPYC).", "HSE06 single point, 3 runs (cell with vacuum): from 49 s (28 atoms, 4 k-points) to 2.3 min (56 atoms, 2 k-points) on 16 vCPUs (AMD EPYC), summing to 4.3 min.", "Together these used 7.6 vCPU-hours and 6 s of an H100.", "These runs were for 3 cuts of its faces together."]}}